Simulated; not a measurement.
{"step": "SiHOC(CH3)(CHC(CH3)(O))* → SiOC(CH3)(CHC(CH3)(O))* + H*", "face": "ScSi(010)", "about": "Part of a network of reactions for the thermal atomic layer deposition of ScSi on itself. The slab was cut from the crystal at rev-vdW-DF2's lattice (a = 3.975, b = 9.870, c = 3.658 Å), and is 7.6 Å thick, with its lowest 50% of atoms held and Sc and Si outermost. In rev-vdW-DF2 it had the lowest surface energy of 26 endings of 9 low-index faces that aren't polar, each in its smallest cell, at chemical potentials midway between those of the film's equilibria with its two neighbouring solids. In rev-vdW-DF2's tests of this slab with Cl, CO and an adatom, a finer k-mesh than the energies' moved an energy of adsorption by up to 0.01 eV (0.6%), a wider cell (where the site was the same) by 0.007 eV (0.3%), and more held layers by 0.02 eV (1.1%), where the percentages are of those energies' mean size. Its low work function can bring the program's warning of density in the vacuum, but 7.5 Å more vacuum moved the energies of HN(CH₃)₂, CH₃ and Br by at most 0.001 eV (0.1% of their binding).", "method": "Plane-wave PAW DFT in our DFT code. rev-vdW-DF2 made the structures and vibrations, from starts that learned potentials proposed, and r²SCAN+rVV10, optB88-vdW and RPBE are single points on those structures. optB88-vdW is close kin to rev-vdW-DF2, so their agreement shows little, and RPBE has no dispersion, so it binds large fragments too weakly. A star marks what is adsorbed. Each fragment is alone in its cell on a clean face, where a film that grows is crowded and rough. Energies are electronic, with no zero-point energy unless they say so. The slab is Sc32Si32, with its lowest 32 atoms held, in a cell of 1.16 nm² by 25 Å, with a dipole correction. Its k-mesh is 2×2 shifted for structures and 3×3 for energies, which are extrapolated from a Gaussian smearing of 0.2 eV. Each energy had a search for lower electronic states. rev-vdW-DF2's also tested for a magnet, and the other methods have spin only where it found one. Wavenumbers are with the slab held still, so by the reduced mass the stretch of a bond to one of its atoms is too low, by up to about half where that atom is much the lighter. Reactants and products are each at their lowest found, and apart, from runs that aren't among those timed here. Atoms count as bonded within 1.22 times the sum of their covalent radii plus 0.1 Å, and hollows of different stacking aren't told apart.", "search": "The learned potential PET-MAD began 18 scans and 40 guesses with the bonds half made, and refined the lowest, which it also tried at 24 other places. Another learned potential climbed from 32 copies of the lowest tops. DFT tried 3 of the lowest paths, and a lower one may exist. Moves between sites and conformers are taken to be faster than the step. One calculator jumped between all these structures, which is the likely cause of any warning on its trajectory's energy.", "known_errors": ["Against 15 barriers of small molecules on Ru, Rh, Ir and NiAl, derived from measurements (three are those of functionals that match molecular beams, one of them RPBE), the mean absolute error was 0.41 eV (46% of the mean size) in rev-vdW-DF2, 0.50 (55%) in r²SCAN+rVV10, 0.35 (39%) in optB88-vdW and 0.16 (18%) in RPBE. On average rev-vdW-DF2 put the 7 from the gas 0.56 eV (77%) too low, the 5 splittings on the surface 0.29 eV (31%) too low and the 3 recombinations 0.28 eV (22%) too high. In rev-vdW-DF2, 29 differences between them of over 0.2 eV (0.87 on average) were 58% off, and 86% had the right sign. So rev-vdW-DF2 missed our pass mark (0.2 eV and 25%, with differences under 50% off and 85% right in sign). RPBE met it. Trends between faces are barely tested. No measured case had a halogen, a precursor or a large ligand, or was on Mo or a silicide.", "A random 162 steps were searched again on PET-MAD alone, about three times as hard and from another seed. In rev-vdW-DF2 its top was over 0.1 eV lower (about 14% of a typical barrier) in 24, and that much higher in 11. Only 10 of the lower ones were converged saddles that lead to the products, and those were at most 0.5 eV lower.", "As a test of the program alone, VASP made r²SCAN+rVV10 single points on the same structures for 1099 steps of smaller fragments without spin. Its barriers differed from our DFT code's by a mean 0.004 eV (0.6% of their mean size), and by at most 0.03."], "outcome": "The top is a saddle that was converged on DFT's forces, with a negative curvature along its mode. DFT relaxations from its two sides gave the structures before and after it. Those could stop at 0.05 eV/Å, so either may be a shelf and no true minimum.", "top_above_the_reactants_eV": {"rev-vdW-DF2": 0.8, "r²SCAN+rVV10": 0.87, "optB88-vdW": 0.82, "RPBE": 0.81, "range": "0.07 eV, 8% of their mean size (0.07 eV without RPBE)"}, "reaction_energy_eV": {"rev-vdW-DF2": 0.05, "r²SCAN+rVV10": 0.05, "optB88-vdW": 0.03, "RPBE": -0.03, "range": "0.08 eV, of values near zero (0.02 eV without RPBE)", "signs": "too near zero to tell"}, "rates": {"about": "By transition-state theory, at kT/h over the highest in free energy of the top and the two sides, with no tunnelling, diffusion or count of equivalent paths. Where two fragments meet, a constant is per site, and is to be multiplied by both coverages. The adsorbate's atoms vibrate harmonically on a rigid slab, with imaginary modes and those under 50 cm⁻¹ raised to that, which understates the entropy of what is loosely bound.", "°C": [200, 300, 400], "forward": {"rev-vdW-DF2_zero_point_change_to_the_top_eV": -0.1, "rev-vdW-DF2_prefactor_over_the_top_at_300_°C_per_s": "1.1e+13", "log10_rate_constant_per_s": {"rev-vdW-DF2": [5.5, 6.9, 7.9], "r²SCAN+rVV10": [4.7, 6.3, 7.3], "optB88-vdW": [5.3, 6.7, 7.7], "RPBE": [5.4, 6.8, 7.8], "range": [0.8, 0.6, 0.6], "range_without_RPBE": [0.8, 0.6, 0.6]}}, "backward": {"rev-vdW-DF2_zero_point_change_to_the_top_eV": -0.04, "rev-vdW-DF2_prefactor_over_the_top_at_300_°C_per_s": "8.5e+12", "log10_rate_constant_per_s": {"rev-vdW-DF2": [5.2, 6.6, 7.6], "r²SCAN+rVV10": [4.5, 6.0, 7.1], "optB88-vdW": [4.9, 6.4, 7.4], "RPBE": [4.4, 5.9, 7.0], "range": [0.8, 0.7, 0.6], "range_without_RPBE": [0.7, 0.6, 0.5]}}}, "in_rev-vdW-DF2": {"apart": {"SiHOC(CH3)(CHC(CH3)(O))*": "C to 1 Sc (×3); O to 1 Sc (×2); C to 2 Sc; Si to 3 Sc and 1 Si; H to 1 Sc", "SiOC(CH3)(CHC(CH3)(O))*": "O to 1 Sc (×2); C to 1 Sc; C to 2 Sc; Si to 3 Sc and 1 Si", "H*": "H to 2 Sc"}, "along_the_path": {"before": {"eV_against_the_top_on_the_structures_mesh": -0.64, "parting_Si15–H16_Å": 1.6, "bonded": "O to 1 Sc (×2); C to 1 Sc (×2); C to 2 Sc; H to 1 Sc (×2); Si to 3 Sc and 1 Si"}, "top": {"eV_against_the_top_on_the_structures_mesh": 0.0, "parting_Si15–H16_Å": 2.44, "bonded": "O to 1 Sc (×2); C to 1 Sc (×2); C to 2 Sc; Si to 3 Sc and 1 Si; H to 2 Sc"}, "after": {"eV_against_the_top_on_the_structures_mesh": -0.03, "parting_Si15–H16_Å": 2.76, "bonded": "O to 1 Sc (×2); C to 1 Sc (×2); C to 2 Sc; Si to 3 Sc and 1 Si; H to 2 Sc and 1 Si"}}, "at_the_top": {"bonds_to_the_slab_Å": {"O6–Sc(s)": [2.03], "C7–Sc(s)": [2.43], "C9–Sc(s)": [2.35, 2.55], "C10–Sc(s)": [2.73], "O14–Sc(s)": [2.44], "Si15–Si(s)": [2.37], "Si15–Sc(s)": [2.7, 2.85, 3.09], "H16–Sc(s)": [2.05, 2.18]}, "own_bonds_Å": {"C1–C5": 1.51, "C5–O6": 1.33, "C5–C7": 1.39, "C7–C9": 1.48, "C9–C10": 1.52, "C9–O14": 1.47, "O14–Si15": 1.73}, "bader_charge_e": -2.21, "bader_charges_e": {"C1": 0.02, "C5": 0.62, "O6": -1.22, "C7": -0.21, "C9": 0.06, "C10": -0.01, "O14": -1.33, "Si15": 0.34}, "work_function_eV": {"clean": 2.93, "with_it": 3.46}, "d_band_centre_of_the_bonded_atoms_when_clean_eV": 1.38, "largest_move_of_a_slab_atom_Å": 0.4, "wavenumbers_cm-1": "525i 86 95 116 130 163 177 192 210 232 251 269 291 313 361 383 444 474 550 596 665 678 723 805 884 948 987 997 1001 1057 1067 1156 1166 1311 1338 1347 1382 1409 1417 1470 1489 2741 2910 2926 2968 3014 3018 3054", "structure_Å": "C1 0.00 0.00 3.27; H2 0.86 0.26 2.63; H3 -0.51 0.92 3.58; H4 0.40 -0.50 4.16; C5 -0.92 -0.95 2.54; O6 -0.31 -2.03 2.06; C7 -2.29 -0.70 2.52; H8 -2.61 0.21 3.04; C9 -3.36 -1.59 2.03; C10 -3.27 -3.00 2.61; H11 -3.94 -3.75 2.12; H12 -3.59 -2.98 3.66; H13 -2.25 -3.38 2.54; O14 -4.72 -1.15 2.36; Si15 -5.58 0.16 1.61; H16 -3.66 1.52 0.97; Sc(s) 0.44 -2.61 0.27; Sc(s) -2.46 -0.11 0.17; Sc(s) -4.69 -2.51 0.33; Si(s) -5.09 -0.05 -0.70; Sc(s) -5.22 2.58 0.14; Sc(s) -7.78 0.01 0.06"}}, "run_times": ["a search for a fragment's poses with the learned potential PET-MAD (80 atoms): 900 s on 16 vCPUs (AMD EPYC).", "a search for a step's saddles with the learned potential PET-MAD (80 atoms): 925 s on 16 vCPUs (AMD EPYC).", "rev-vdW-DF2 search for a saddle and its ends in our DFT code, with the learned potential PET-MAD choosing the steps (80 atoms): 581 s on 16 vCPUs (AMD EPYC).", "rev-vdW-DF2 relaxation of a slab in our DFT code (64 atoms): 66 s on 16 vCPUs (Intel Xeon).", "rev-vdW-DF2 single point on a slab in our DFT code, with a search for lower electronic states, 3 runs (64 to 80 atoms): 26 to 290 s each on 16 vCPUs (AMD EPYC, Intel Xeon).", "r²SCAN+rVV10 single point on a slab in our DFT code, with a search for lower electronic states, 2 runs (64 to 80 atoms): 99 to 161 s each on 16 vCPUs (AMD EPYC, Intel Xeon).", "optB88-vdW single point on a slab in our DFT code, with a search for lower electronic states, 2 runs (64 to 80 atoms): 34 to 50 s each on 16 vCPUs (AMD EPYC).", "RPBE single point on a slab in our DFT code, with a search for lower electronic states, 2 runs (64 to 80 atoms): 48 to 65 s each on 16 vCPUs (Intel Xeon).", "searches for saddles and their ends with a learned potential, and not DFT (80 atoms): 37 s on one shared H100.", "rev-vdW-DF2 force constants of an adsorbate by finite differences in our DFT code, 3 runs (80 atoms): 459 to 602 s each on 16 vCPUs (AMD EPYC, Intel Xeon)."]}